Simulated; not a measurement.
{"formula": "KNaCdO2", "space_group": "C2/c", "property": "phonon spectrum", "method": {"name": "harmonic phonons by finite displacements in r²SCAN", "program": "The DFT code for the forces and phonopy 4.13 for the interpolation, with our own scripts for the force constants and sums", "known_error": "In our tests of r²SCAN on insulators without moments, the highest optical frequency at Γ, without any longitudinal shift, was typically 1.3% from the measured one (91 crystals) and the entropy at 298 K 1.2% (62), with nine in ten within about 6 and 4%, but one soft polar mode was 30% too low."}, "notes": ["The force constants are from frozen waves at 6 distinct wavevectors, on a superlattice that is at least 11 Å across.", "The LO–TO splitting is from Born charges and ε∞ found by perturbation theory with r²SCAN.", "The optical frequencies at Γ are without the shift of the longitudinal modes.", "The sums over the modes are given whether or not the crystal survives to each temperature, and leave out anharmonicity and thermal expansion.", "An instability between the calculated wavevectors could be missed, as could a weak one to a uniform strain.", "The Debye temperature is that of a Debye spectrum with the same mean frequency, and can lie far from the usual one, which rests on the sound waves.", "The dispersion's lines are in the reciprocal axes of the conventional cell, and run from Γ up to the wave that doubles the primitive cell. A point with * is interpolated, which is least sure for the lowest branches, and can make a real mode imaginary. At ζ = 0 the longitudinal modes have their shift for that direction.", "Wavevectors q are in the reciprocal axes of the conventional cell. After ≡ comes the shortest equivalent one.", "The remaining notes are on the crystal's structure and ground state.", "The gap of an oxide of Zn, Cd, In or tetravalent Sn in r²SCAN is often half the real one."], "values": {"has_imaginary_modes": false, "highest_frequency_cm-1": 499, "optical_frequencies_at_gamma_cm-1": [51, 56, 71, 79, 99, 122, 135, 138, 152, 160, 182, 201, 204, 204, 214, 231, 240, 253, 278, 318, 331, 365, 377, 403, 438, 458, 477], "highest_longitudinal_frequency_at_gamma_cm-1": 499, "frequencies_at_zone_boundary_cm-1": {"q = (1, 0, 0) ≡ (0, 1, 0)": [34, 45, 65, 71, 75, 83, 84, 98, 112, 119, 126, 141, 164, 185, 195, 199, 204, 219, 239, 260, 281, 294, 319, 331, 350, 413, 420, 447, 483, 486], "q = (0, 0, 1/2)": [45, 45, 67, 67, 91, 91, 108, 108, 123, 123, 147, 147, 156, 156, 181, 181, 206, 206, 241, 241, 266, 266, 333, 333, 409, 409, 423, 423, 472, 472], "q = (1/2, 1/2, 0)": [46, 51, 72, 74, 92, 94, 105, 112, 122, 126, 136, 149, 169, 176, 190, 194, 195, 205, 226, 232, 257, 276, 336, 356, 365, 392, 421, 468, 474, 481], "q = (1/2, 1/2, 1/2)": [47, 56, 58, 61, 73, 86, 91, 108, 108, 132, 135, 157, 167, 176, 182, 202, 207, 221, 234, 249, 265, 273, 335, 339, 355, 378, 429, 461, 465, 491], "q = (1, 0, 1/2)": [49, 49, 72, 72, 87, 87, 115, 115, 123, 123, 145, 145, 156, 156, 194, 194, 213, 213, 230, 230, 266, 266, 346, 346, 371, 371, 435, 435, 481, 481]}, "dispersion_cm-1": {"(ζ, 0, 0)": {"ζ = 0": [0, 0, 0, 56, 71, 72, 79, 99, 122, 135, 138, 152, 160, 182, 201, 204, 204, 214, 231, 240, 253, 278, 331, 362, 365, 377, 438, 458, 477, 494], "ζ = 1/2*": [45, 47, 65, 67, 96, 96, 106, 108, 124, 126, 139, 152, 168, 178, 184, 191, 198, 204, 226, 244, 246, 278, 333, 354, 371, 393, 417, 465, 477, 484], "ζ = 1": [34, 45, 65, 71, 75, 83, 84, 98, 112, 119, 126, 141, 164, 185, 195, 199, 204, 219, 239, 260, 281, 294, 319, 331, 350, 413, 420, 447, 483, 486]}, "(0, ζ, 0)": {"ζ = 0": [0, 0, 0, 51, 56, 71, 79, 122, 122, 135, 138, 152, 160, 182, 201, 204, 214, 230, 231, 253, 274, 278, 318, 331, 365, 403, 411, 458, 477, 480], "ζ = 1/2*": [22, 32, 56, 60, 64, 83, 87, 103, 117, 119, 132, 142, 166, 186, 198, 200, 216, 217, 236, 257, 279, 284, 319, 331, 357, 411, 413, 453, 480, 483], "ζ = 1": [34, 45, 65, 71, 75, 83, 84, 98, 112, 119, 126, 141, 164, 185, 195, 199, 204, 219, 239, 260, 281, 294, 319, 331, 350, 413, 420, 447, 483, 486]}, "(0, 0, ζ)": {"ζ = 0": [0, 0, 0, 51, 56, 71, 79, 99, 122, 138, 143, 152, 160, 182, 203, 204, 204, 214, 231, 240, 257, 278, 331, 365, 377, 403, 438, 453, 458, 477], "ζ = 1/4*": [33, 44, 55, 69, 77, 80, 90, 105, 112, 138, 145, 147, 155, 164, 187, 201, 209, 213, 234, 241, 257, 273, 333, 349, 382, 406, 431, 445, 464, 475], "ζ = 1/2": [45, 45, 67, 67, 91, 91, 108, 108, 123, 123, 147, 147, 156, 156, 181, 181, 206, 206, 241, 241, 266, 266, 333, 333, 409, 409, 423, 423, 472, 472]}}, "density_of_states": {"bin_width_cm-1": 25, "percent_of_modes": [0, 4, 8, 10, 9, 7, 7, 8, 7, 6, 5, 2, 0, 5, 4, 3, 3, 2, 4, 5]}, "mean_frequency_cm-1": 218, "mean_frequency_by_element_cm-1": {"K": 116, "Na": 216, "Cd": 123, "O": 318}, "debye_temperature_of_the_mean_frequency_K": 419, "widest_gap_cm-1": 21, "branch_groups": [{"branches": 22, "range_cm-1": [0, 297], "kinetic_energy_percent": {"K": 27, "Na": 26, "Cd": 25, "O": 21}}, {"branches": 8, "range_cm-1": [318, 499], "kinetic_energy_percent": {"O": 91}}], "zero_point_energy_meV_per_atom": 40.6, "vibrational_free_energy_meV_per_atom": {"50 K": 40, "100 K": 36, "200 K": 19, "298 K": -8, "600 K": -131, "1000 K": -353}, "vibrational_entropy_J_per_K_mol_atoms": {"50 K": 3.7, "100 K": 10.5, "200 K": 22.0, "298 K": 30.5, "600 K": 46.8, "1000 K": 59.3}, "isochoric_heat_capacity_J_per_K_mol_atoms": {"50 K": 6.5, "100 K": 13.2, "200 K": 19.8, "298 K": 22.2, "600 K": 24.2, "1000 K": 24.7}, "isochoric_specific_heat_at_298_K_J_per_g_K": 0.538, "mean_on_site_force_constant_N_per_m": {"K": 37, "Na": 71, "Cd": 154, "O": 111}, "rms_displacement_along_one_axis_at_298_K_Å": {"K": 0.169, "Na": 0.128, "Cd": 0.119, "O": 0.13}, "rms_displacement_along_one_axis_at_0_K_Å": {"K": 0.068, "Na": 0.064, "Cd": 0.042, "O": 0.067}, "rms_displacement_by_axis_at_298_K_Å": {"K": {"a": 0.193, "b": 0.188, "c": 0.154}, "Na": {"a": 0.113, "b": 0.138, "c": 0.121}, "Cd": {"a": 0.111, "b": 0.13, "c": 0.134}, "O": {"a": 0.126, "b": 0.15, "c": 0.128}}}, "structure": {"cell": {"a": 7.62, "b": 9.839, "c": 5.897, "beta": 129.12}, "sites": [["K", "4e", 0, 0.0997, 0.25], ["Na", "4e", 0, 0.4667, 0.25], ["Cd", "4e", 0, 0.7547, 0.25], ["O", "8f", 0.2159, 0.3762, 0.1493]], "relaxed_in": "r²SCAN", "starting_structure": "a calculated one, made by putting other elements into a structure from the Materials Project or the Crystallography Open Database and relaxing it with the learned potential PET-OMat"}, "ground_state": {"method": "r²SCAN", "program": "dft", "energy_above_hull_meV_per_atom": 1, "magnetic_order": "none"}, "notes_on_the_results": {"notes": ["The zone's boundary is listed only where a wave doubles the cell. The softest mode there has 43% of its kinetic energy on Cd and 43% on K. K moves furthest."]}, "run_times": {"this_property": ["r²SCAN single point, 19 runs (10 atoms, 128 k-points): 27 to 54 s each on 4 vCPUs (Intel Xeon), summing to 13 min.", "r²SCAN single point, 57 runs (20 atoms, 64 k-points): 12 to 39 s each on 16 vCPUs (Intel Xeon), summing to 21 min.", "r²SCAN DFPT permittivity and Born charges with their ground state (10 atoms, 90 k-points, further k-points of its own for the field's response): 37 s on 16 vCPUs (Intel Xeon).", "phonopy, phonon spectrum and thermal properties from given force constants (10 atoms): 4 s on 4 vCPUs (AMD EPYC).", "phonopy, phonon density of states from given force constants (10 atoms): 3 s on 4 vCPUs (AMD EPYC).", "phonopy, phonon dispersion from given force constants (10 atoms): 1 s on 4 vCPUs (AMD EPYC).", "Together these used 6.6 vCPU-hours."]}}